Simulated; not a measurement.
{"formula": "TlPb2SbO6", "space_group": "C2/c", "property": "Bader charges", "method": {"name": "r²SCAN, with Bader's analysis of the density", "program": "our DFT code", "known_error": "In our tests on over 100 crystals, our DFT code's and VASP's mean charges of an element differed by 0.01 e in the median, and by about 0.3 e at most, in perchlorates, where our DFT code's match a calculation with all the electrons."}, "notes": ["A Bader charge is not an oxidation state: in a salt it's usually smaller, and in an alloy it also counts how the atoms share the space.", "Our own script averages the atoms' charges, and gives any maximum of the density on a bond between two like atoms of a non-metal or metalloid to those atoms.", "The values leave out spin–orbit coupling.", "The remaining notes are on the crystal's structure and ground state.", "The gap in r²SCAN is typically 20 to 30% too narrow, by our tests."], "values": {"mean_charges_e": {"Tl": 1.65, "Pb": 1.4, "Sb": 3.02, "O": -1.25}, "mean_basin_volumes_Å3": {"Tl": 15.4, "Pb": 20.6, "Sb": 9.1, "O": 13.0}}, "structure": {"cell": {"a": 10.149, "b": 5.796, "c": 10.214, "beta": 107.19}, "sites": [["Tl", "4e", 0, 0.2535, 0.25], ["Pb", "8f", 0.1304, 0.228, 0.6232], ["Sb", "4c", 0.25, 0.25, 0], ["O", "8f", 0.0945, 0.192, 0.0801], ["O", "8f", 0.154, 0.0468, 0.8453], ["O", "8f", 0.1649, 0.4653, 0.3956]], "relaxed_in": "r²SCAN", "starting_structure": "a calculated one from the Open Quantum Materials Database"}, "ground_state": {"method": "r²SCAN", "program": "our DFT code", "energy_above_hull_meV_per_atom": 58, "magnetic_order": "none"}, "run_times": {"this_property": ["Our DFT code, r²SCAN single point with Bader charges (20 atoms, 147 k-points): 11 s on 16 vCPUs (AMD EPYC)."]}}